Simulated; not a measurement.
{"formula": "TaCo3In2", "space_group": "P4/mmm", "property": "relaxed structure and formation energy", "method": {"name": "r²SCAN", "program": "dft", "known_error": "On magnetic metals in our tests, it missed measured formation enthalpies by 0.08 eV per atom and volumes by 2% on average. Its competing phases and elements may have used any of our builds. Put on one zero, their energies agreed within 0.13 meV per atom in nine of ten, but about one magnetic run in fifty ended in another state."}, "notes": ["The values with spin–orbit coupling rest on a further run, with no atom moved and the spins started along c. All the others leave it out.", "The hull is built from a list of measured and predicted phases of these elements, in the same method. Most of those were relaxed by a learned potential and then loosely by DFT, which in a few left the potential's cell as it was.", "In our tests the cohesive energies of 22 transition metals missed by 0.4 eV per atom on average, and a compound carries its elements' errors in proportion.", "The states at the Fermi level are averaged over about 0.1 eV.", "A label such as Co1 counts that element's sites, in the structure's order.", "Our list of phases has no other structure of this formula, so none was compared.", "r²SCAN puts the magnetic metals Cr, Fe and Co too low in energy beside many of their compounds, so one that has been made can seem unstable, most of all where that element is among its competing phases. In our tests, the formation energies of CoSb, Co₂P, Zr₂Co, HfCo₂, FeGe, FeSi and Cr₃Si lay about 0.1 to 0.2 eV per atom above measured ones, but those of Pt's alloys with Cr or Fe (CrPt₃, FePt, FePt₃ and Fe₃Pt) lay about as far below.", "r²SCAN can give a metal moments that are too large, or that the real one lacks, and can choose the wrong order."], "structure": {"cell": {"a": 3.115, "c": 9.208}, "sites": [["Ta", "1a", 0, 0, 0], ["Co", "1d", 0.5, 0.5, 0.5], ["Co", "2h", 0.5, 0.5, 0.1483], ["In", "2g", 0, 0, 0.3321]], "relaxed_in": "r²SCAN", "before_relaxation": {"source": "a guess, made by putting other elements into a known structure and scaling its cell", "space_group": "P4/mmm", "cell": {"a": 2.93, "c": 10.073}, "sites": [["Ta", "1a", 0, 0, 0], ["Co", "1d", 0.5, 0.5, 0.5], ["Co", "2h", 0.5, 0.5, 0.1905], ["In", "2g", 0, 0, 0.3436]]}}, "values": {"formation_energy_eV_per_atom": -0.009, "energy_above_hull_meV_per_atom": 89, "cohesive_energy_eV_per_atom": 4.5, "band_gap_eV": 0.0, "states_at_fermi_level_per_eV_per_atom": 0.33, "unenhanced_sommerfeld_coefficient_mJ_per_K2_per_mol_of_atoms": 0.78, "density_g_per_cm3": 10.92, "volume_Å3_per_atom": 14.89, "magnetic_order": "antiferromagnetic", "kind_of_order_is_decided_in_this_method": true, "net_moment_μB_per_formula_unit": 0.0, "formation_energy_with_spin_orbit_eV_per_atom": -0.013, "band_gap_with_spin_orbit_eV": 0.0, "states_at_fermi_level_with_spin_orbit_per_eV_per_atom": 0.33, "dimensions_of_bonding": 3, "is_polar": false, "nearest_neighbours_Å": {"Ta–Co": 2.59, "Co–In": 2.69}, "neighbours": {"Ta": "8 Co at 2.59 Å, 2 In at 3.06 Å and 4 Ta at 3.12 Å", "Co1": "8 In at 2.69 Å and 4 Co at 3.12 Å", "Co2": "4 Ta at 2.59 Å, 5 Co (1 at 2.73 and 4 at 3.12 Å) and 4 In at 2.78 Å", "In": "8 Co (4 at 2.69 and 4 at 2.78 Å), 1 Ta at 3.06 Å and 5 In (1 at 3.09 and 4 at 3.12 Å)"}, "lowest_mixture_of_other_formulas": [{"formula": "Co2TaIn", "space_group": "Fm-3m", "share_of_atoms": 0.667, "formation_energy_eV_per_atom": -0.143, "structure_is_by_analogy": true}, {"formula": "CoIn3", "space_group": "P4_2/mnm", "share_of_atoms": 0.222, "formation_energy_eV_per_atom": -0.011, "structure_is_from": "the Materials Project"}, {"formula": "Co", "share_of_atoms": 0.111}], "energy_above_that_mixture_meV_per_atom": 89}, "notes_on_the_results": {"notes": ["DFT reaches this structure both by itself and after a learned potential has taken the relaxation's first steps. No distortion of lower symmetry was looked for, except any that an order of spins or orbitals brings, so the crystal may be unstable against one.", "The formation energy is relative to bcc Ta, ferromagnetic fcc Co (lower in r²SCAN than its usual form) and tetragonal In."]}, "run_times": {"relaxation_and_ground_state": ["The learned potential PET-OMat, first guess at the structure, which DFT may not use (6 atoms): 10 s on 4 vCPUs (AMD EPYC).", "r²SCAN single point, 25 runs: from 7 s (6 atoms, 128 k-points, spin-polarised) to 51 s (12 atoms, 294 k-points, spin-polarised, light settings) on 4 vCPUs (AMD EPYC), summing to 9.0 min.", "r²SCAN single point, 5 runs (12 atoms, spin-polarised): from 14 s (400 k-points, light settings) to 22 s (512 k-points) on 16 vCPUs (AMD EPYC), summing to 85 s.", "r²SCAN relaxation, 5 runs (spin-polarised): from 12 s (6 atoms, 432 k-points, 6 steps) to 27 s (12 atoms, 216 k-points, 7 steps) on 16 vCPUs (AMD EPYC), summing to 88 s.", "r²SCAN relaxation, 2 runs (6 atoms, spin-polarised): 14 s (144 k-points, 4 steps) and 24 s (243 k-points, 6 steps) on 4 vCPUs (AMD EPYC).", "r²SCAN relaxation, with its SCF unconverged (6 atoms, 243 k-points, spin-polarised): 64 s on 4 vCPUs (AMD EPYC).", "r²SCAN relaxation (6 atoms, 243 k-points, spin-polarised, 6 steps): 2.1 min on 16 vCPUs (AMD EPYC).", "r²SCAN single point with band energies (12 atoms, 512 k-points, bands at 151 k-points, spin-polarised): 36 s on 16 vCPUs (AMD EPYC).", "r²SCAN single point with density of states (12 atoms, 98 k-points, 784-point k-mesh for the density of states, spin-polarised): 16 s on 16 vCPUs (AMD EPYC).", "r²SCAN+SOC single point with density of states (12 atoms, 98 k-points, 784-point k-mesh for the density of states): 34 s on 16 vCPUs (AMD EPYC).", "Together these used 2.4 vCPU-hours."]}}